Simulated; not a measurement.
{"formula": "NbNi2Ir", "space_group": "P4/mmm", "property": "relaxed structure and formation energy", "method": {"name": "r²SCAN", "program": "dft", "known_error": "On alloys and other crystals with few anions or none in our tests, it missed measured formation enthalpies by 0.05 eV per atom and volumes by 1.5% on average. Its competing phases and elements may have used any of our builds. Put on one zero, their energies agreed within 0.13 meV per atom in nine of ten, but about one magnetic run in fifty ended in another state."}, "notes": ["A learned potential took the relaxation's first steps, and DFT finished it. No distortion of lower symmetry was looked for, except any that an order of spins or orbitals brings, so the crystal may be unstable against one.", "The values with spin–orbit coupling rest on a further run, with no atom moved. All the others leave it out.", "The hull is built from a list of measured and predicted phases of these elements, in the same method. Most of those were relaxed by a learned potential and then loosely by DFT, which in a few left the potential's cell as it was.", "In our tests the cohesive energies of 22 transition metals missed by 0.4 eV per atom on average, and a compound carries its elements' errors in proportion.", "The states at the Fermi level are averaged over about 0.1 eV.", "The formation energy is relative to bcc Nb, ferromagnetic fcc Ni and fcc Ir."], "structure": {"cell": {"a": 3.721, "c": 3.78}, "sites": [["Nb", "1a", 0, 0, 0], ["Ni", "2e", 0, 0.5, 0.5], ["Ir", "1c", 0.5, 0.5, 0]], "relaxed_in": "r²SCAN", "before_relaxation": {"source": "a calculated one from the Alexandria database", "space_group": "P4/mmm", "cell": {"a": 3.758, "c": 3.823}, "sites": [["Nb", "1a", 0, 0, 0], ["Ni", "2e", 0, 0.5, 0.5], ["Ir", "1c", 0.5, 0.5, 0]]}}, "values": {"formation_energy_eV_per_atom": -0.396, "energy_above_hull_meV_per_atom": 39, "cohesive_energy_eV_per_atom": 6.11, "band_gap_eV": 0.0, "states_at_fermi_level_per_eV_per_atom": 0.33, "unenhanced_sommerfeld_coefficient_mJ_per_K2_per_mol_of_atoms": 0.79, "density_g_per_cm3": 12.77, "volume_Å3_per_atom": 13.09, "magnetic_order": "none", "formation_energy_with_spin_orbit_eV_per_atom": -0.395, "band_gap_with_spin_orbit_eV": 0.0, "states_at_fermi_level_with_spin_orbit_per_eV_per_atom": 0.34, "dimensions_of_bonding": 3, "is_polar": false, "nearest_neighbours_Å": {"Nb–Ir": 2.63, "Ni–Ni": 2.63}, "neighbours": {"Nb": "4 Ir at 2.63 Å and 8 Ni at 2.65 Å [cuboctahedron]", "Ni": "4 Ni at 2.63 Å, 4 Nb at 2.65 Å and 4 Ir at 2.65 Å [cuboctahedron]", "Ir": "4 Nb at 2.63 Å and 8 Ni at 2.65 Å [cuboctahedron]"}, "shortest_distances_of_other_pairs_Å": {"Nb–Nb": 3.72, "Ir–Ir": 3.72}, "lowest_mixture_of_other_formulas": [{"formula": "NbNi3", "space_group": "Pmmn", "share_of_atoms": 0.667, "formation_energy_eV_per_atom": -0.281, "structure_is_from": "the Materials Project"}, {"formula": "NbIr3", "space_group": "P6_3/mmc", "share_of_atoms": 0.333, "formation_energy_eV_per_atom": -0.687, "structure_is_by_analogy": true}], "energy_above_that_mixture_meV_per_atom": 20}, "notes_on_the_results": {"notes": ["The crystal lies 39 meV per atom above another structure of this formula, one from OQMD in space group Cmcm. That structure has a formation energy of −0.436 eV per atom and 13.0 Å³ per atom, and is listed with 8 atoms in its primitive cell. On its own mesh of k-points, that structure's gap is zero in r²SCAN.", "The NbIr₃ in the mixture lies 9 meV per atom below a measured form, which is in space group Pm-3m (COD 1538111).", "No lower state came from starting with parallel spins."]}, "run_times": {"relaxation_and_ground_state": ["The learned potential PET-OMat, first guess at the structure, which DFT may not use (4 atoms): 7 s on 4 vCPUs (AMD EPYC).", "r²SCAN single point, 4 runs (4 atoms): from 3 s (588 k-points, light settings) to 7 s (588 k-points, spin-polarised, light settings) on 4 vCPUs (Intel Xeon), summing to 21 s.", "r²SCAN relaxation (4 atoms, 686 k-points, 6 steps): 6 s on 4 vCPUs (AMD EPYC).", "r²SCAN relaxation (4 atoms, 3,888 k-points, 4 steps): 10 s on 16 vCPUs (Intel Xeon).", "r²SCAN single point with band energies (4 atoms, 864 k-points, bands at 356 k-points): 7 s on 4 vCPUs (Intel Xeon).", "r²SCAN single point with density of states (4 atoms, 2,662 k-points): 13 s on 4 vCPUs (Intel Xeon).", "r²SCAN+SOC single point with density of states (4 atoms, 2,662 k-points): 16 s on 16 vCPUs (Intel Xeon).", "Together these used 11 vCPU-minutes."]}}